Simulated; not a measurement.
{"formula": "CaMg2Sn3", "space_group": "Cmmm", "property": "optical response and colour of a metal", "method": {"name": "r²SCAN", "program": "dft", "known_error": "In our tests on 21 metals, its reflectance near 633 nm missed the measured one by 4 percentage points in the median, but by 19 to 28 in copper, TiN and AuAl₂, and in an earlier test by 38 in VN."}, "notes": ["The spectrum is that of independent particles, without local fields or spin–orbit coupling. The free electrons' damping isn't calculated, but taken as 0.1 eV. The transitions between bands are smeared by 0.1 eV, and their lifetimes, which would smooth peaks and dips, are left out.", "A reflectance is a flat surface's at normal incidence, and the colour is that of its mirror reflection in daylight. They and ε are means over polarisations. The film is free-standing and has that mean ε, and the sunlight is AM1.5G. The sphere is far smaller than the wavelength, and a value for a range is a mean over photon energy.", "The lowest plasmon is taken as the first energy at which ε₁ rises through zero with an ε₂ under 2, or under 5 if that zero is sharp. The strongest peak of energy loss can lie far higher. Over 8 eV ε₁ often grazes zero, so the plasmon can be many eV wide, and another zero could have counted. Its energy hasn't been tested against measurement."], "values": {"unscreened_plasma_energy_of_free_electrons_eV": 7.24, "least_unscreened_plasma_energy_over_polarisations_eV": 5.36, "polarisation_of_plasmon_and_onset": "along a", "lowest_plasmon_eV": 12.74, "interband_onset_eV": null, "reflectance_percent": {"450 nm": 68, "550 nm": 64, "633 nm": 70, "650 nm": 71}, "permittivity_at_633_nm": {"ε1": -9.4, "ε2": 16}, "interband_ε2": {"0.5 eV": 86, "0.75 eV": 51, "1 eV": 25, "1.25 eV": 14, "1.5 eV": 11, "2 eV": 16, "3 eV": 10, "5 eV": 4.6}, "plasmonic_quality_−ε1/ε2_at_633_nm": 0.57, "colour_CIELAB": {"L*": 85, "a*": 3, "b*": -1, "C*": 3}, "sunlight_absorbed_by_an_opaque_piece_percent": 25, "daylight_through_a_10_nm_film_percent": 24, "width_of_hyperbolic_range_eV": 0.0, "absorption_of_a_small_sphere_in_water_um2_per_um3": {"400 to 700 nm": 14, "700 to 1350 nm": 3.6}, "mean_interband_ε2_from_800_to_2500_nm": 33}, "structure": {"cell": {"a": 4.764, "b": 14.11, "c": 4.407}, "sites": [["Ca", "2a", 0, 0, 0], ["Mg", "4i", 0, 0.3273, 0], ["Sn", "2c", 0.5, 0, 0.5], ["Sn", "4j", 0, 0.1702, 0.5]], "relaxed_in": "r²SCAN", "starting_structure": "a calculated one from the Alexandria database"}, "ground_state": {"method": "r²SCAN", "program": "dft", "energy_above_hull_meV_per_atom": 104, "magnetic_order": "none"}, "notes_on_the_results": {"notes": ["The free electrons' plasma energy is 7.24 eV (8.3 along a, 7.7 along b and 5.4 along c). The plasmon is given for light polarised along a, where the crystal conducts best. With the transitions between bands, the lowest plasmon lies at 12.74 eV, where that polarisation's ε₁ rises through zero and ε₂, with the free electrons' part, is 0.18.", "Up to 8 eV, the mean ε₂ of the transitions between bands has a local peak of 17 at 2.3 eV. For light polarised along a, the ε₂ of the transitions between bands is already over 1 at 0.3 eV, the lowest energy that is looked at, so no onset is given. A clear window, in which it stays under 1 just above the plasmon, is looked for only where the plasmon lies under 5 eV.", "At 633 nm, by axis, ε is −15 + 10i along a, −16 + 12i along b and 3.1 + 27i along c. Depending on the polarisation, it reflects 77% along a, 77% along b and 57% along c, a contrast of 20 points.", "The absorption of a small sphere of it in water has no strong, clear peak between 0.5 and 5 eV, but rises to 92 μm² per μm³ by 5 eV. The sphere's plasmon needs ε₁ near −3.5 and a small ε₂.", "From 1.48 eV to 2.09 eV, ε₁ is negative for one polarisation and positive for another. But to count as hyperbolic it has to be larger in size than ε₂ in both, and no such range is 0.05 eV wide. Within that stretch it comes nearest at 1.68 eV, where ε is −26 + 9.1i along a, −25 + 14i along b and 9.3 + 15i along c."]}, "run_times": {"this_property": ["r²SCAN single point with independent-particle optics (6 atoms, 378 k-points, 189-point k-mesh for the optics, 84 bands, k·p interpolation between the k-points): 73 s on 4 vCPUs (AMD EPYC)."]}}